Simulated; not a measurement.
{"formula": "Na3ScF6", "space_group": "P2_1/c", "property": "point defect", "of": {"defect": "interstitial H"}, "method": {"name": "r²SCAN supercell at one k-point, searched from several starting structures in PBEsol, relaxed in VASP, given its energies by single points in our DFT code, corrected for its size, and set against HSE06's band edges", "program": "VASP 6.6.1 for the supercells' structures, with our DFT code for their energies, our DFT code for the band edges and the permittivity, and pydefect 0.10.1 for the correction", "known_error": "Hydrogen's levels were 0.07 eV from measured ones on average in eight semiconductors, though in wide gaps it came out deep where a shallow state is also seen; formation energies were 0.5 eV off for Schottky and Frenkel pairs, nearly all in halides, and a like calculation of neutral oxygen vacancies was 0.8 eV off. All those tests but the oxygen vacancies' had VASP's energies for the supercells, and not our DFT code's. The cells weren't relaxed again in our DFT code, which would usually change the energies only slightly."}, "notes": ["Charges from +1 to −1 were calculated, in a supercell of 80 atoms whose images lie 11.1 Å apart. There, at one mean-value k-point, away from Γ, VASP relaxed eleven defect structures with PBEsol, and then, with r²SCAN, the best at each charge that the defect held. A relaxation stops, often at its first step in the second functional, once it is predicted to gain under 4 meV more in the first or 8 meV in the second, and that gain is counted. One that runs out of steps may have up to 50 meV left. The size correction (after Kumagai and Oba) uses a static permittivity of 7 to 67 by axis.", "Only its likeliest places were calculated, so a lower one may have been missed. Only the nearest neighbours are listed, so longer bonds may be left out. HSE06 often makes so wide a gap too narrow, by a few tenths of an eV or, in the widest, by over 2 eV, so levels may lie further from one edge or both than is given, and one just inside the true gap may be missed. The edges' error also passes into the formation energies of charged states, and of those with a shallow or localised carrier.", "The remaining notes are on the crystal's structure and ground state.", "The gap of a halide in r²SCAN is typically 25 to 35% too narrow, by our tests."], "structure": {"cell": {"a": 5.536, "b": 5.792, "c": 9.666, "beta": 123.73}, "sites": [["Na", "2a", 0, 0, 0], ["Na", "4e", 0.221, 0.0596, 0.7399], ["Sc", "2d", 0.5, 0, 0.5], ["F", "4e", 0.1474, 0.1792, 0.4455], ["F", "4e", 0.2483, 0.7137, 0.4198], ["F", "4e", 0.3966, 0.0682, 0.2681]], "relaxed_in": "r²SCAN", "starting_structure": "a measured one from the Crystallography Open Database"}, "values": {"host_band_gap_eV": 9.33, "stable_charges": [1, -1], "transition_levels": [{"charges": "+1/-1", "above_valence_band_eV": 6.43, "below_conduction_band_eV": 2.9}], "formation_energy_with_fermi_level_at_valence_band_top_eV": {"+1": -3.88, "0": 3.45, "-1": 8.97}, "formation_energy_with_fermi_level_in_mid_gap_eV": 0.78, "growth_for_these_energies": {"favours_the_defect": "most", "chemical_potentials_from_elements_at_0_K_eV": {"H": -0.71}, "in_equilibrium_with": ["H₂ gas at 1000 K and 1 bar"]}}, "ground_state": {"method": "r²SCAN", "program": "our DFT code", "energy_above_hull_meV_per_atom": 0, "magnetic_order": "none"}, "notes_on_the_results": {"notes": ["Aligned by the mean electrostatic potential, HSE06's valence-band top lies 1.05 eV below r²SCAN's, and its conduction-band bottom 0.29 eV above r²SCAN's, whose gap is 7.99 eV with the supercell's settings. Unless it is said below, a deep level stays put while those edges move, so its depth changes by that edge's shift.", "The formation energies and levels are from single points in our DFT code with r²SCAN, at the same k-point, on the structures that VASP relaxed: the perfect cell's and the defect's at charges of +1, 0 and −1. The elements' energies are our DFT code's too, as the chemical potentials are. The structures, the spins and the orbitals that decide which states count are VASP's. So are r²SCAN's own gap and band edges above.", "The level (+1/−1) takes more than one electron at once (negative U), and there the charge 0 lies 0.90 eV higher.", "At a charge of +1, it has 2 F at 1.15 Å. At a charge of −1, it has 1 Sc at 1.90 Å, 2 Na at 2.13 to 2.24 Å and 1 F at 2.28 Å, and one F atom has moved 0.8 Å away from it.", "H₂ is taken as no richer than at 1000 K and 1 bar, and all else is at 0 K. Steam and hydrogen's other gaseous compounds are counted only as solids at 0 K, so in a crystal that hydrogen reduces easily the true formation energy is higher. With the Fermi level less than 3.88 eV above the valence-band top, or less than 0.36 eV below the conduction-band bottom, its energy is below zero, so it would form until it had pushed the Fermi level back."]}, "run_times": {"this_property": ["Our DFT code, r²SCAN single point (20 atoms, 36 k-points): 8 s on 4 vCPUs (AMD EPYC).", "Our DFT code, HSE06 single point with band energies (20 atoms, 24 k-points, bands at 8 k-points): 95 s on 16 vCPUs (AMD EPYC).", "Our DFT code, r²SCAN single point with band energies (20 atoms, 72 k-points, bands at 4 k-points): 17 s on 4 vCPUs (AMD EPYC).", "Our DFT code, r²SCAN DFPT Γ-point phonons, permittivity and Born charges with their ground state (20 atoms, 36 k-points, further k-points of its own for the field's response): 33 s on 16 vCPUs (AMD EPYC).", "pydefect, finite-size charge corrections, 11 runs: 2 to 3 s each on 4 vCPUs, summing to 24 s.", "Our DFT code, r²SCAN single point, 4 runs (1 k-point): from 18 s (81 atoms, charged cell) to 76 s (81 atoms, spin-polarised) on 4 vCPUs (Intel Xeon), summing to 2.4 min.", "Its runs, timed or not, include those on the perfect crystal, and any on an element, but not those behind its hull of competing phases."]}}